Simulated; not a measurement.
{"formula": "WFe4Al5", "space_group": "P4/mmm", "property": "Bader charges", "method": {"name": "r²SCAN, with Bader's analysis of the density", "program": "our DFT code", "known_error": "In our tests on over 100 crystals, our DFT code's and VASP's mean charges of an element differed by 0.01 e in the median, and by about 0.3 e at most, in perchlorates, where our DFT code's match a calculation with all the electrons."}, "notes": ["Sites are numbered by element in the order of the structure's list, and are given only where an element's atoms differ by 0.05 e or more.", "A Bader charge is not an oxidation state: in a salt it's usually smaller, and in an alloy it also counts how the atoms share the space.", "Our own script averages the atoms' charges, and gives any maximum of the density on a bond between two like atoms of a non-metal or metalloid to those atoms.", "Electrons between the atoms, as in an electride, count as an atom's unless the density has a maximum there.", "The values leave out spin–orbit coupling.", "The remaining notes are on the crystal's structure and ground state.", "r²SCAN puts the magnetic metals Cr, Fe and Co too low in energy beside many of their compounds, so one that has been made can seem unstable, most of all where that element is among its competing phases.", "r²SCAN can give a metal moments that are too large, or that the real one lacks, and can choose the wrong order."], "caution": "The crystal's structure or ground state is in some doubt; see the notes after the results.", "structure": {"cell": {"a": 2.651, "c": 18.884}, "sites": [["W", "1a", 0, 0, 0], ["Fe", "2g", 0, 0, 0.2083], ["Fe", "2g", 0, 0, 0.4026], ["Al", "1d", 0.5, 0.5, 0.5], ["Al", "2h", 0.5, 0.5, 0.1121], ["Al", "2h", 0.5, 0.5, 0.3051]], "relaxed_in": "r²SCAN", "starting_structure": "a calculated one from the Alexandria database"}, "values": {"mean_charges_e": {"W": -1.5, "Fe": -1.01, "Al": 1.11}, "charges_of_unlike_sites_e": {"Fe1": -1.08, "Fe2": -0.95, "Al1": 0.96, "Al2": 1.31, "Al3": 0.99}, "mean_basin_volumes_Å3": {"W": 22.3, "Fe": 16.3, "Al": 9.0}}, "ground_state": {"method": "r²SCAN", "program": "our DFT code", "energy_above_hull_meV_per_atom": 49, "magnetic_order": "antiferromagnetic"}, "notes_on_the_results": {"notes": ["The remaining notes are on the crystal's structure and ground state.", "The crystal's relaxation moved far from the starting structure.", "Against the structure on which the magnetic orders were first compared, the lowest one's relaxation strains the crystal by up to 7.4% and shifts atoms by up to 0.09 Å."]}, "run_times": {"this_property": ["Our DFT code, r²SCAN single point with Bader charges (10 atoms, 676 k-points, spin-polarised): 1.9 min on 4 vCPUs (AMD EPYC)."]}}